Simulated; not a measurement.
{"material": "IrGa on InP(001)", "family": "metallic compounds on III–V and II–VI semiconductors", "design": {"semiconductor": "InP", "face": "(001)", "contact": "IrGa"}, "name": "IrGa on InP(001)", "semiconductor": "InP", "semiconductor_face": "(001)", "contact": "IrGa", "contact_structure": "relaxed from COD 1523837", "contact_space_group": "Pm-3m", "spin": "none, so any magnetic order is left out", "terminating_element": null, "segregated_element": null, "method": "Periodic cells of alternating semiconductor and contact, each with two interfaces and its own orientation of the contact, which takes the strain. The learned potential PET-MAD chose each cell's endings and arrangement. Our DFT code then relaxed all but the semiconductor's middle in r²SCAN (PAW, 480 eV). A barrier joins r²SCAN's Fermi level to the bulk's HSE06 band edges through the electrostatic potential in that middle, with spin–orbit coupling in the valence edge. It and the interface energy are means of the cell's two interfaces. The interface energy is against the bulk semiconductor and the strained contact, whose strain energy is the learned potential's, at the chemical potentials given, which are in the middle of any range that is left free, and against the pure element for any added atoms. That with no reservoir has each cell at the potentials that favour it least, of those that the two crystals allow. A relaxation has settled once its forces are under 0.12 eV/Å and the next step promises under 0.03 eV, or once they are under 0.35 eV/Å and two steps have gained under 0.03 eV.", "check_against_measurements": {"summary": "This method failed its comparison with measurements on such contacts. Against 47 published barriers of cleanly laid contacts on III–V crystals, nearly all pure metals and two on an antimony-covered face, it was 0.30 eV off (root mean square), and 0.19 eV too low on average. The difference between two contacts on one crystal was 0.22 eV off, which is worse than the 0.17 eV of predicting none, though the difference between two semiconductors under one metal did beat that. These compounds, the ordered alloys and interface energies are unchecked. So these values are this method's, and aren't known to be a real contact's.", "properties": {}}, "notes": ["every interface is clean and at 0 K; the search lets the outer 3 to 4 Å of each crystal mix, which for a reactive metal can take up most or all of the contact, as that may be only 11 Å thick", "the search is short and can miss the lowest arrangement, and the barriers have no image lowering or band bending", "the k-mesh is shifted to leave out the zone's centre, so states at a band's very edge aren't sampled; a negative barrier means that the Fermi level lies in the band, and its size is rough", "VASP supplied the band edges' small steps from the k-mesh to the true extrema, and the spin–orbit shift"], "caution": "Some of these results are doubtful; see the notes after them.", "electron_barrier_eV": 0.35, "hole_barrier_eV": 0.99, "hse06_band_gap_eV": 1.34, "interface_energy_J_per_m2": 0.66, "interface_energy_with_no_reservoir_J_per_m2": 1.14, "values_are": "means over the cells", "cells_without_a_result": 0, "barrier_standard_error_eV": 0.19, "barrier_standard_error_is": "from the difference between a cell's two interfaces", "chemical_potentials_against_the_elements_eV": {"In": -0.38, "P": -0.38, "Ir": -0.43, "Ga": -0.43}, "cells": [{"contact_face": "(100)", "contact_strains_percent": [-2.5, -2.5], "area_angstrom2": 87.1, "formula": "Ga50In40Ir41P47", "electron_barrier_eV": 0.06, "hole_barrier_eV": 1.27, "interface_energy_J_per_m2": 0.62, "rough_electron_barriers_at_the_semiconductors_upper_and_lower_faces_from_the_field_in_its_middle_eV": [-0.03, 0.16], "k_mesh": [4, 4, 1], "largest_force_eV_per_angstrom": 0.178, "relaxation_settled": true, "thickest_mixed_layer_angstrom": 0.0, "contact_atoms": 91, "contact_atoms_over_3.6_angstrom_from_the_semiconductors": 70, "structure_from_the_learned_potential": {"lattice_angstrom": [[4.174, 8.349, 0.0], [-8.349, 4.174, 0.0], [-0.377, 1.895, 40.809]], "species": ["Ga", "Ga", "Ga", "Ga", "Ga", "Ga", "Ga", "Ga", "Ga", "Ga", "Ir", "Ir", "Ir", "Ir", "Ir", "Ir", "Ir", "Ir", "Ir", "Ir", "Ga", "Ga", "Ga", "Ga", "Ga", "Ga", "Ga", "Ga", "Ga", "Ga", "Ir", "P", "P", "P", "P", "P", "P", "In", "In", "In", "In", "In", "P", "P", "P", "P", "P", "In", "In", "In", "In", "In", "P", "P", "P", "P", "P", "In", "In", "In", "In", "In", "P", "P", "P", "P", "P", "In", "In", "In", "In", "In", "P", "P", "P", "P", "P", "In", "In", "In", "In", "In", "P", "P", "P", "P", "P", "In", "In", "In", "In", "In", "P", "P", "P", "P", "P", "In", "In", "In", "In", "In", "P", "P", "P", "P", "P", "In", "In", "In", "In", "In", "P", "P", "P", "P", "P", "P", "Ga", "Ga", "Ga", "Ga", "Ga", "Ga", "Ga", "Ga", "Ga", "Ga", "Ir", "Ir", "Ir", "Ir", "Ir", "Ir", "Ir", "Ir", "Ir", "Ir", "Ga", "Ga", "Ga", "Ga", "Ga", "Ga", "Ga", "Ga", "Ga", "Ga", "Ir", "Ir", "Ir", "Ir", "Ir", "Ir", "Ir", "Ir", "Ir", "Ir", "Ga", "Ga", "Ga", "Ga", "Ga", "Ga", "Ga", "Ga", "Ga", "Ga", "Ir", "Ir", "Ir", "Ir", "Ir", "Ir", "Ir", "Ir", "Ir", "Ir"], "cartesian_positions_angstrom": [[2.447, 8.52, -17.387], [2.072, 5.636, -17.39], [-1.351, 3.117, -17.383], [-6.662, 6.834, -17.383], [-7.076, 3.898, -17.324], [-3.32, 9.359, -17.311], [-3.765, 6.42, -17.301], [-0.491, 8.961, -17.254], [-0.934, 6.104, -17.28], [-4.219, 3.526, -17.258], [0.371, 4.379, -15.967], [-0.033, 1.399, -15.96], [-4.978, 8.095, -15.822], [-4.645, 11.008, -15.728], [-2.961, 1.848, -15.636], [0.809, 7.331, -15.672], [-1.708, 10.614, -15.564], [-2.578, 4.818, -15.58], [-5.431, 5.156, -15.447], [-2.109, 7.746, -15.352], [-1.242, 3.052, -14.346], [-6.715, 6.862, -14.307], [2.025, 5.523, -14.266], [2.54, 8.536, -14.182], [-7.219, 3.988, -14.162], [-0.823, 6.053, -14.106], [-3.477, 9.443, -14.087], [-4.186, 3.465, -14.01], [-3.841, 6.507, -14.012], [-0.376, 8.956, -13.964], [0.334, 4.174, -12.954], [-0.22, 0.155, -12.265], [-0.059, 10.426, -12.052], [-4.09, 9.275, -11.785], [-0.054, 6.224, -11.769], [-4.1, 7.032, -11.679], [-0.017, 2.295, -11.644], [2.14, 6.197, -10.46], [-2.075, 10.319, -10.445], [-2.221, 2.096, -10.36], [-6.225, 6.344, -10.258], [-2.036, 6.33, -10.222], [-6.252, 4.117, -8.984], [2.095, 8.308, -8.937], [-2.18, 4.176, -8.865], [2.092, 4.227, -8.776], [-2.022, 8.396, -8.745], [0.079, 8.324, -7.347], [-4.236, 4.154, -7.381], [-4.157, 8.377, -7.332], [0.012, 0.009, -7.458], [-0.055, 4.165, -7.393], [-4.166, 2.078, -5.898], [-4.183, 6.25, -5.911], [-4.17, 10.485, -5.907], [-0.001, 2.068, -5.932], [-0.0, 6.236, -5.896], [2.087, 6.262, -4.428], [-2.087, 2.087, -4.428], [-2.087, 6.262, -4.428], [-2.087, 10.436, -4.428], [-6.262, 6.262, -4.428], [2.087, 8.349, -2.952], [-2.087, 4.174, -2.952], [-2.087, 8.349, -2.952], [-6.262, 4.174, -2.952], [2.087, 4.174, -2.952], [-4.174, 8.349, -1.476], [0.0, 0.0, -1.476], [0.0, 4.174, -1.476], [0.0, 8.349, -1.476], [-4.174, 4.174, -1.476], [-4.174, 10.436, 0.0], [0.0, 2.087, 0.0], [0.0, 6.262, 0.0], [-4.174, 2.087, 0.0], [-4.174, 6.262, 0.0], [-2.087, 6.262, 1.476], [-2.087, 10.436, 1.476], [-6.262, 6.262, 1.476], [2.087, 6.262, 1.476], [-2.087, 2.087, 1.476], [-2.087, 8.349, 2.952], [-6.262, 4.174, 2.952], [2.087, 4.174, 2.952], [2.087, 8.349, 2.952], [-2.087, 4.174, 2.952], [0.0, 4.174, 4.428], [0.0, 8.349, 4.428], [-4.174, 4.174, 4.428], [-4.174, 8.349, 4.428], [0.0, 0.0, 4.428], [0.001, 6.261, 5.905], [-4.189, 2.094, 5.909], [-4.179, 6.266, 5.928], [-4.171, 10.43, 5.928], [0.014, 2.079, 5.909], [-6.267, 6.247, 7.398], [2.078, 6.239, 7.376], [-2.088, 2.088, 7.341], [-2.079, 6.285, 7.373], [-2.084, 10.456, 7.398], [-2.018, 4.178, 8.81], [2.017, 8.345, 8.812], [-6.264, 4.176, 8.924], [-2.03, 8.363, 8.896], [2.031, 4.16, 8.901], [-4.173, 8.349, 10.259], [-4.094, 4.088, 10.266], [-0.085, 0.086, 10.272], [0.035, 8.274, 10.474], [-0.039, 4.248, 10.477], [-4.557, 10.464, 11.736], [-3.792, 6.234, 11.733], [-3.921, 2.088, 11.843], [-0.255, 2.086, 11.853], [-1.595, 6.31, 11.992], [1.596, 6.2, 11.995], [-2.087, 2.084, 13.618], [-0.878, 10.795, 13.812], [-7.479, 5.905, 13.827], [-3.868, 11.187, 13.926], [-4.484, 5.504, 13.92], [-1.29, 7.784, 14.008], [1.296, 4.725, 14.016], [-1.604, 5.056, 14.033], [1.613, 7.448, 14.036], [-4.174, 8.343, 14.068], [-6.263, 4.173, 15.156], [-3.317, 3.717, 15.296], [-0.859, 0.452, 15.307], [0.416, 9.188, 15.377], [-0.41, 3.333, 15.413], [-2.482, 9.597, 15.361], [-5.862, 7.093, 15.373], [0.001, 6.258, 15.701], [-5.421, 10.035, 15.696], [-2.925, 6.652, 15.681], [-2.088, 2.08, 17.042], [-4.984, 2.515, 17.021], [-7.536, 5.82, 17.034], [-4.631, 5.362, 17.049], [-3.713, 11.323, 17.054], [-1.68, 4.947, 17.163], [1.684, 7.566, 17.165], [-1.228, 7.97, 17.158], [1.235, 4.546, 17.174], [-4.171, 8.342, 17.16], [-2.94, 6.669, 18.752], [-3.353, 3.739, 18.669], [0.431, 9.203, 18.716], [-0.001, 6.261, 18.8], [-5.858, 7.056, 18.654], [-6.258, 4.166, 18.602], [-2.478, 9.623, 18.646], [-0.427, 3.31, 18.723], [3.353, 8.77, 18.68], [-5.403, 10.012, 18.768], [-1.269, 7.952, 20.299], [-1.692, 4.99, 20.306], [-2.1, 2.08, 20.299], [1.681, 7.527, 20.309], [-4.161, 8.338, 20.285], [-4.606, 5.402, 20.282], [-0.851, 10.864, 20.284], [1.276, 4.566, 20.3], [-7.48, 5.811, 20.283], [-3.717, 11.275, 20.279], [-2.939, 6.684, 21.89], [-3.372, 3.758, 21.906], [0.403, 9.199, 21.895], [-0.007, 6.271, 21.868], [-5.827, 7.061, 21.911], [-6.252, 4.157, 21.914], [-2.487, 9.6, 21.924], [-0.408, 3.317, 21.807], [3.364, 8.749, 21.87], [-5.39, 9.998, 21.851]]}, "structure_relaxed_in_r2scan": {"lattice_angstrom": [[4.174, 8.349, 0.0], [-8.349, 4.174, 0.0], [-0.377, 1.883, 40.809]], "species": ["Ga", "Ga", "Ga", "Ga", "Ga", "Ga", "Ga", "Ga", "Ga", "Ga", "Ir", "Ir", "Ir", "Ir", "Ir", "Ir", "Ir", "Ir", "Ir", "Ir", "Ga", "Ga", "Ga", "Ga", "Ga", "Ga", "Ga", "Ga", "Ga", "Ga", "Ir", "P", "P", "P", "P", "P", "P", "In", "In", "In", "In", "In", "P", "P", "P", "P", "P", "In", "In", "In", "In", "In", "P", "P", "P", "P", "P", "In", "In", "In", "In", "In", "P", "P", "P", "P", "P", "In", "In", "In", "In", "In", "P", "P", "P", "P", "P", "In", "In", "In", "In", "In", "P", "P", "P", "P", "P", "In", "In", "In", "In", "In", "P", "P", "P", "P", "P", "In", "In", "In", "In", "In", "P", "P", "P", "P", "P", "In", "In", "In", "In", "In", "P", "P", "P", "P", "P", "P", "Ga", "Ga", "Ga", "Ga", "Ga", "Ga", "Ga", "Ga", "Ga", "Ga", "Ir", "Ir", "Ir", "Ir", "Ir", "Ir", "Ir", "Ir", "Ir", "Ir", "Ga", "Ga", "Ga", "Ga", "Ga", "Ga", "Ga", "Ga", "Ga", "Ga", "Ir", "Ir", "Ir", "Ir", "Ir", "Ir", "Ir", "Ir", "Ir", "Ir", "Ga", "Ga", "Ga", "Ga", "Ga", "Ga", "Ga", "Ga", "Ga", "Ga", "Ir", "Ir", "Ir", "Ir", "Ir", "Ir", "Ir", "Ir", "Ir", "Ir"], "cartesian_positions_angstrom": [[2.438, 8.544, -17.368], [2.055, 5.626, -17.387], [-1.366, 3.154, -17.373], [-6.664, 6.838, -17.38], [-7.063, 3.92, -17.3], [-3.308, 9.341, -17.284], [-3.758, 6.4, -17.263], [-0.501, 8.976, -17.233], [-0.97, 6.11, -17.263], [-4.217, 3.569, -17.231], [0.346, 4.392, -15.971], [-0.038, 1.437, -15.96], [-4.998, 8.092, -15.81], [-4.651, 11.007, -15.784], [-2.955, 1.887, -15.647], [0.8, 7.33, -15.687], [-1.708, 10.629, -15.552], [-2.585, 4.826, -15.467], [-5.45, 5.181, -15.426], [-2.104, 7.743, -15.349], [-1.222, 3.066, -14.296], [-6.744, 6.888, -14.287], [2.005, 5.532, -14.292], [2.544, 8.542, -14.228], [-7.24, 3.987, -14.186], [-0.816, 6.044, -14.077], [-3.486, 9.454, -14.112], [-4.199, 3.47, -14.001], [-3.852, 6.525, -14.003], [-0.364, 8.954, -13.984], [0.361, 4.168, -12.835], [-0.243, 0.131, -12.287], [-0.042, 10.4, -12.053], [-4.072, 9.272, -11.789], [-0.011, 6.37, -11.824], [-4.082, 7.04, -11.674], [-0.021, 2.249, -11.626], [2.155, 6.137, -10.499], [-2.054, 10.299, -10.44], [-2.221, 2.074, -10.339], [-6.206, 6.354, -10.251], [-1.981, 6.328, -10.25], [-6.249, 4.111, -8.989], [2.091, 8.264, -8.953], [-2.171, 4.179, -8.874], [2.085, 4.225, -8.767], [-2.015, 8.381, -8.741], [0.091, 8.318, -7.35], [-4.232, 4.154, -7.388], [-4.149, 8.374, -7.335], [0.006, 0.004, -7.474], [-0.062, 4.16, -7.389], [-4.164, 2.077, -5.897], [-4.183, 6.249, -5.906], [-4.17, 10.483, -5.906], [-0.003, 2.061, -5.929], [-0.002, 6.234, -5.888], [2.087, 6.262, -4.428], [-2.087, 2.087, -4.428], [-2.087, 6.262, -4.428], [-2.087, 10.436, -4.428], [-6.262, 6.262, -4.428], [2.087, 8.349, -2.952], [-2.087, 4.174, -2.952], [-2.087, 8.349, -2.952], [-6.262, 4.174, -2.952], [2.087, 4.174, -2.952], [-4.174, 8.349, -1.476], [0.0, 0.0, -1.476], [0.0, 4.174, -1.476], [0.0, 8.349, -1.476], [-4.174, 4.174, -1.476], [-4.174, 10.436, 0.0], [0.0, 2.087, 0.0], [0.0, 6.262, 0.0], [-4.174, 2.087, 0.0], [-4.174, 6.262, 0.0], [-2.087, 6.262, 1.476], [-2.087, 10.436, 1.476], [-6.262, 6.262, 1.476], [2.087, 6.262, 1.476], [-2.087, 2.087, 1.476], [-2.087, 8.349, 2.952], [-6.262, 4.174, 2.952], [2.087, 4.174, 2.952], [2.087, 8.349, 2.952], [-2.087, 4.174, 2.952], [0.0, 4.174, 4.428], [0.0, 8.349, 4.428], [-4.174, 4.174, 4.428], [-4.174, 8.349, 4.428], [0.0, 0.0, 4.428], [0.0, 6.261, 5.897], [-4.187, 2.096, 5.901], [-4.182, 6.264, 5.916], [-4.169, 10.434, 5.916], [0.009, 2.077, 5.9], [-6.271, 6.24, 7.4], [2.083, 6.246, 7.378], [-2.089, 2.082, 7.352], [-2.084, 6.273, 7.376], [-2.082, 10.456, 7.402], [-2.013, 4.17, 8.815], [2.009, 8.346, 8.822], [-6.267, 4.174, 8.924], [-2.035, 8.357, 8.875], [2.033, 4.161, 8.876], [-4.175, 8.341, 10.25], [-4.085, 4.086, 10.279], [-0.095, 0.079, 10.291], [0.009, 8.253, 10.482], [-0.016, 4.267, 10.478], [-4.553, 10.449, 11.736], [-3.787, 6.23, 11.729], [-3.941, 2.067, 11.853], [-0.245, 2.11, 11.855], [-1.598, 6.313, 12.001], [1.609, 6.188, 12.003], [-2.092, 2.085, 13.599], [-0.885, 10.779, 13.835], [-7.468, 5.929, 13.832], [-3.862, 11.168, 13.941], [-4.478, 5.531, 13.939], [-1.326, 7.798, 14.063], [1.339, 4.724, 14.067], [-1.596, 5.069, 14.062], [1.612, 7.447, 14.05], [-4.172, 8.35, 14.022], [-6.259, 4.182, 15.127], [-3.316, 3.694, 15.273], [-0.853, 0.486, 15.25], [0.406, 9.18, 15.384], [-0.392, 3.347, 15.42], [-2.488, 9.61, 15.453], [-5.859, 7.09, 15.446], [0.012, 6.262, 15.733], [-5.419, 10.061, 15.729], [-2.921, 6.638, 15.705], [-2.081, 2.067, 17.022], [-4.974, 2.519, 17.03], [-7.551, 5.8, 17.032], [-4.646, 5.341, 17.046], [-3.705, 11.357, 17.058], [-1.688, 4.931, 17.154], [1.705, 7.591, 17.165], [-1.217, 7.977, 17.166], [1.237, 4.543, 17.181], [-4.173, 8.346, 17.158], [-2.933, 6.669, 18.721], [-3.356, 3.734, 18.68], [0.453, 9.194, 18.737], [0.006, 6.256, 18.794], [-5.864, 7.057, 18.664], [-6.26, 4.166, 18.642], [-2.474, 9.618, 18.662], [-0.442, 3.304, 18.713], [3.355, 8.761, 18.733], [-5.403, 10.008, 18.772], [-1.268, 7.953, 20.295], [-1.697, 4.985, 20.296], [-2.1, 2.078, 20.317], [1.686, 7.526, 20.329], [-4.161, 8.332, 20.278], [-4.601, 5.401, 20.29], [-0.85, 10.859, 20.307], [1.275, 4.559, 20.295], [-7.484, 5.811, 20.302], [-3.717, 11.274, 20.304], [-2.933, 6.692, 21.873], [-3.358, 3.771, 21.931], [0.397, 9.199, 21.935], [-0.009, 6.265, 21.85], [-5.832, 7.061, 21.906], [-6.251, 4.156, 21.951], [-2.498, 9.59, 21.923], [-0.404, 3.321, 21.824], [3.352, 8.743, 21.92], [-5.393, 9.979, 21.876]]}}, {"contact_face": "(100)", "contact_strains_percent": [-2.5, -2.5], "area_angstrom2": 69.7, "formula": "Ga40In32Ir34P35", "electron_barrier_eV": 0.52, "hole_barrier_eV": 0.81, "interface_energy_J_per_m2": 0.77, "rough_electron_barriers_at_the_semiconductors_upper_and_lower_faces_from_the_field_in_its_middle_eV": [1.09, -0.04], "k_mesh": [4, 4, 1], "largest_force_eV_per_angstrom": 0.054, "relaxation_settled": true, "thickest_mixed_layer_angstrom": 0.0, "contact_atoms": 74, "contact_atoms_over_3.6_angstrom_from_the_semiconductors": 59, "structure_from_the_learned_potential": {"lattice_angstrom": [[8.349, 0.0, 0.0], [0.0, 8.349, 0.0], [-1.827, 1.05, 40.351]], "species": ["Ga", "Ga", "Ga", "Ga", "Ga", "Ga", "Ga", "Ga", "Ir", "Ir", "Ir", "Ir", "Ir", "Ir", "Ir", "Ir", "Ga", "Ga", "Ga", "Ga", "Ga", "Ga", "Ga", "Ga", "P", "P", "P", "P", "In", "In", "In", "In", "P", "P", "P", "P", "In", "In", "In", "In", "P", "P", "P", "P", "In", "In", "In", "In", "P", "P", "P", "P", "In", "In", "In", "In", "P", "P", "P", "P", "In", "In", "In", "In", "P", "P", "P", "P", "In", "In", "In", "In", "P", "P", "P", "P", "In", "In", "In", "In", "P", "P", "P", "P", "In", "In", "In", "In", "P", "P", "P", "Ir", "Ir", "Ga", "Ga", "Ga", "Ga", "Ga", "Ga", "Ga", "Ga", "Ir", "Ir", "Ir", "Ir", "Ir", "Ir", "Ir", "Ir", "Ga", "Ga", "Ga", "Ga", "Ga", "Ga", "Ga", "Ga", "Ir", "Ir", "Ir", "Ir", "Ir", "Ir", "Ir", "Ir", "Ga", "Ga", "Ga", "Ga", "Ga", "Ga", "Ga", "Ga", "Ir", "Ir", "Ir", "Ir", "Ir", "Ir", "Ir", "Ir"], "cartesian_positions_angstrom": [[1.021, 5.222, -16.975], [5.198, 1.047, -16.974], [5.195, 5.222, -16.977], [1.018, 1.048, -16.973], [3.161, 7.287, -16.976], [7.336, 7.29, -16.975], [3.16, 3.115, -16.975], [7.336, 3.112, -16.976], [7.274, 5.2, -15.323], [3.097, 1.026, -15.32], [3.102, 5.202, -15.342], [7.277, 1.027, -15.332], [1.08, 7.311, -15.327], [1.081, 3.137, -15.326], [5.257, 7.312, -15.33], [5.257, 3.135, -15.331], [0.976, 1.031, -13.798], [5.15, 1.032, -13.8], [5.149, 5.206, -13.803], [0.977, 5.206, -13.801], [3.204, 7.296, -13.8], [7.377, 7.297, -13.798], [7.377, 3.124, -13.798], [3.204, 3.125, -13.8], [4.179, 2.08, -11.867], [8.351, 2.077, -11.866], [8.353, 6.252, -11.867], [4.176, 6.25, -11.868], [2.087, 6.261, -10.338], [6.261, 2.086, -10.337], [2.088, 2.086, -10.339], [6.261, 6.26, -10.34], [2.089, 8.348, -8.865], [2.088, 4.173, -8.864], [6.263, 4.174, -8.864], [6.262, 8.347, -8.865], [4.174, 4.174, -7.379], [4.174, 8.349, -7.379], [0.0, 4.174, -7.379], [-0.0, 8.348, -7.38], [4.175, 6.26, -5.912], [4.175, 2.086, -5.912], [0.001, 6.26, -5.912], [0.001, 2.086, -5.912], [6.262, 2.087, -4.428], [6.262, 6.262, -4.428], [2.087, 2.087, -4.428], [2.087, 6.262, -4.428], [6.262, 4.174, -2.952], [6.262, 0.0, -2.952], [2.087, 4.174, -2.952], [2.087, 0.0, -2.952], [0.0, 8.349, -1.476], [0.0, 4.174, -1.476], [4.174, 8.349, -1.476], [4.174, 4.174, -1.476], [0.0, 2.087, 0.0], [0.0, 6.262, 0.0], [4.174, 2.087, 0.0], [4.174, 6.262, 0.0], [2.087, 6.262, 1.476], [2.087, 2.087, 1.476], [6.262, 6.262, 1.476], [6.262, 2.087, 1.476], [2.087, 0.0, 2.952], [2.087, 4.174, 2.952], [6.262, 0.0, 2.952], [6.262, 4.174, 2.952], [4.174, 4.174, 4.428], [4.174, 8.349, 4.428], [0.0, 4.174, 4.428], [0.0, 0.0, 4.428], [4.137, 6.261, 5.882], [4.148, 2.087, 5.874], [0.063, 6.261, 5.932], [-0.011, 2.086, 5.887], [6.234, 2.088, 7.35], [6.245, 6.262, 7.306], [2.069, 2.087, 7.381], [2.144, 6.262, 7.52], [6.214, 8.325, 8.752], [6.221, 4.2, 8.753], [2.207, 4.094, 8.947], [2.204, 0.078, 8.948], [-0.005, 0.028, 10.222], [0.002, 4.142, 10.226], [4.361, 3.905, 10.566], [4.357, 0.267, 10.566], [3.492, 6.261, 11.493], [7.484, 6.26, 11.486], [7.499, 2.086, 11.475], [1.321, 6.256, 12.287], [5.267, 2.086, 12.36], [3.305, 2.09, 13.73], [7.582, 2.083, 13.778], [5.442, 0.062, 13.809], [5.446, 4.109, 13.811], [3.438, 6.257, 13.848], [7.556, 6.262, 13.862], [1.321, 4.316, 13.861], [1.323, 8.202, 13.864], [1.325, 2.088, 15.148], [5.491, 6.263, 15.229], [7.578, 0.011, 15.398], [7.576, 4.165, 15.399], [3.385, 8.331, 15.468], [3.386, 4.194, 15.471], [5.487, 2.086, 15.491], [1.299, 6.26, 15.607], [3.363, 2.086, 16.988], [7.598, 2.087, 16.995], [5.487, 4.205, 17.002], [5.487, 8.317, 17.003], [7.531, 6.261, 17.02], [3.426, 6.262, 17.042], [1.298, 0.057, 17.023], [1.297, 4.115, 17.024], [3.395, 4.165, 18.63], [1.303, 2.087, 18.612], [3.394, 8.357, 18.632], [1.302, 6.26, 18.635], [7.564, 4.172, 18.609], [5.479, 2.086, 18.57], [7.564, 8.351, 18.609], [5.482, 6.261, 18.611], [5.487, 4.166, 20.191], [3.392, 2.088, 20.196], [5.487, 8.352, 20.192], [3.392, 6.262, 20.196], [1.308, 4.169, 20.2], [7.56, 2.088, 20.19], [1.308, 8.349, 20.2], [7.562, 6.263, 20.198], [3.402, 4.175, 21.782], [1.297, 2.083, 21.805], [3.403, 8.353, 21.783], [1.299, 6.258, 21.767], [7.574, 4.175, 21.782], [5.476, 2.084, 21.762], [7.573, 8.354, 21.782], [5.475, 6.257, 21.796]]}, "structure_relaxed_in_r2scan": {"lattice_angstrom": [[8.349, 0.0, 0.0], [0.0, 8.349, 0.0], [-1.812, 1.045, 40.354]], "species": ["Ga", "Ga", "Ga", "Ga", "Ga", "Ga", "Ga", "Ga", "Ir", "Ir", "Ir", "Ir", "Ir", "Ir", "Ir", "Ir", "Ga", "Ga", "Ga", "Ga", "Ga", "Ga", "Ga", "Ga", "P", "P", "P", "P", "In", "In", "In", "In", "P", "P", "P", "P", "In", "In", "In", "In", "P", "P", "P", "P", "In", "In", "In", "In", "P", "P", "P", "P", "In", "In", "In", "In", "P", "P", "P", "P", "In", "In", "In", "In", "P", "P", "P", "P", "In", "In", "In", "In", "P", "P", "P", "P", "In", "In", "In", "In", "P", "P", "P", "P", "In", "In", "In", "In", "P", "P", "P", "Ir", "Ir", "Ga", "Ga", "Ga", "Ga", "Ga", "Ga", "Ga", "Ga", "Ir", "Ir", "Ir", "Ir", "Ir", "Ir", "Ir", "Ir", "Ga", "Ga", "Ga", "Ga", "Ga", "Ga", "Ga", "Ga", "Ir", "Ir", "Ir", "Ir", "Ir", "Ir", "Ir", "Ir", "Ga", "Ga", "Ga", "Ga", "Ga", "Ga", "Ga", "Ga", "Ir", "Ir", "Ir", "Ir", "Ir", "Ir", "Ir", "Ir"], "cartesian_positions_angstrom": [[1.025, 5.22, -17.008], [5.204, 1.046, -17.007], [5.209, 5.22, -17.007], [1.028, 1.046, -17.007], [3.15, 7.304, -17.006], [7.323, 7.299, -17.006], [3.15, 3.119, -17.006], [7.323, 3.123, -17.007], [7.276, 5.208, -15.347], [3.102, 1.035, -15.344], [3.11, 5.211, -15.394], [7.284, 1.037, -15.38], [1.07, 7.307, -15.364], [1.073, 3.14, -15.36], [5.249, 7.315, -15.361], [5.247, 3.132, -15.362], [0.986, 1.037, -13.845], [5.163, 1.039, -13.845], [5.155, 5.212, -13.849], [0.991, 5.215, -13.848], [3.191, 7.301, -13.846], [7.366, 7.309, -13.846], [7.366, 3.131, -13.843], [3.192, 3.139, -13.847], [4.18, 2.09, -11.897], [8.345, 2.08, -11.897], [8.358, 6.263, -11.898], [4.17, 6.254, -11.898], [2.088, 6.258, -10.354], [6.261, 2.09, -10.356], [2.088, 2.083, -10.366], [6.264, 6.26, -10.368], [2.089, 8.348, -8.887], [2.088, 4.168, -8.887], [6.263, 4.178, -8.886], [6.263, 8.346, -8.891], [4.175, 4.173, -7.391], [4.177, 8.348, -7.392], [0.001, 4.173, -7.39], [0.0, 8.347, -7.392], [4.174, 6.261, -5.923], [4.175, 2.086, -5.923], [0.001, 6.261, -5.923], [-0.0, 2.085, -5.923], [6.262, 2.087, -4.428], [6.262, 6.262, -4.428], [2.087, 2.087, -4.428], [2.087, 6.262, -4.428], [6.262, 4.174, -2.952], [6.262, 0.0, -2.952], [2.087, 4.174, -2.952], [2.087, 0.0, -2.952], [0.0, 8.349, -1.476], [0.0, 4.174, -1.476], [4.174, 8.349, -1.476], [4.174, 4.174, -1.476], [0.0, 2.087, 0.0], [0.0, 6.262, 0.0], [4.174, 2.087, 0.0], [4.174, 6.262, 0.0], [2.087, 6.262, 1.476], [2.087, 2.087, 1.476], [6.262, 6.262, 1.476], [6.262, 2.087, 1.476], [2.087, 0.0, 2.952], [2.087, 4.174, 2.952], [6.262, 0.0, 2.952], [6.262, 4.174, 2.952], [4.174, 4.174, 4.428], [4.174, 8.349, 4.428], [0.0, 4.174, 4.428], [0.0, 0.0, 4.428], [4.126, 6.262, 5.89], [4.127, 2.087, 5.874], [0.06, 6.262, 5.941], [-0.022, 2.087, 5.888], [6.217, 2.088, 7.344], [6.238, 6.262, 7.314], [2.052, 2.087, 7.389], [2.137, 6.262, 7.541], [6.189, 8.335, 8.766], [6.192, 4.19, 8.768], [2.207, 4.088, 8.964], [2.206, 0.087, 8.965], [-0.025, 0.04, 10.197], [-0.022, 4.137, 10.199], [4.354, 3.923, 10.602], [4.352, 0.254, 10.603], [3.556, 6.262, 11.513], [7.483, 6.263, 11.475], [7.575, 2.088, 11.524], [1.323, 6.26, 12.239], [5.294, 2.088, 12.381], [3.329, 2.091, 13.707], [7.609, 2.09, 13.794], [5.465, 0.033, 13.746], [5.466, 4.141, 13.748], [3.439, 6.261, 13.819], [7.619, 6.263, 13.844], [1.357, 4.364, 13.871], [1.358, 8.155, 13.871], [1.361, 2.086, 15.136], [5.531, 6.263, 15.2], [7.616, 0.005, 15.392], [7.616, 4.172, 15.394], [3.427, 8.325, 15.447], [3.427, 4.202, 15.448], [5.533, 2.087, 15.485], [1.328, 6.262, 15.678], [3.392, 2.087, 16.946], [7.612, 2.087, 16.972], [5.515, 4.204, 16.965], [5.515, 8.319, 16.965], [7.547, 6.262, 17.009], [3.454, 6.263, 17.024], [1.326, 0.054, 17.007], [1.326, 4.12, 17.007], [3.415, 4.162, 18.582], [1.323, 2.086, 18.546], [3.415, 8.362, 18.585], [1.325, 6.26, 18.693], [7.582, 4.169, 18.576], [5.496, 2.086, 18.563], [7.582, 8.355, 18.576], [5.497, 6.261, 18.564], [5.499, 4.17, 20.156], [3.401, 2.089, 20.16], [5.5, 8.346, 20.158], [3.422, 6.263, 20.174], [1.325, 4.153, 20.173], [7.584, 2.088, 20.157], [1.325, 8.364, 20.174], [7.567, 6.263, 20.175], [3.41, 4.168, 21.783], [1.315, 2.084, 21.806], [3.411, 8.353, 21.786], [1.32, 6.26, 21.796], [7.578, 4.171, 21.783], [5.495, 2.086, 21.765], [7.577, 8.349, 21.784], [5.49, 6.259, 21.803]]}}, {"contact_face": "(110)", "contact_strains_percent": [3.5, -2.5], "area_angstrom2": 52.3, "formula": "Ga28In24Ir24P27", "electron_barrier_eV": 0.45, "hole_barrier_eV": 0.88, "interface_energy_J_per_m2": 0.58, "k_mesh": [6, 4, 1], "largest_force_eV_per_angstrom": 0.091, "relaxation_settled": true, "thickest_mixed_layer_angstrom": 0.0, "contact_atoms": 52, "contact_atoms_over_3.6_angstrom_from_the_semiconductors": 40, "structure_from_the_learned_potential": {"lattice_angstrom": [[4.174, 4.174, 0.0], [-8.349, 4.174, 0.0], [2.862, 0.776, 39.83]], "species": ["Ga", "Ga", "Ga", "Ga", "Ir", "Ir", "Ir", "Ir", "Ir", "Ga", "Ga", "Ga", "Ir", "Ga", "P", "P", "P", "In", "In", "In", "P", "P", "P", "In", "In", "In", "P", "P", "P", "In", "In", "In", "P", "P", "P", "In", "In", "In", "P", "P", "P", "In", "In", "In", "P", "P", "P", "In", "In", "In", "P", "P", "P", "In", "In", "In", "P", "P", "P", "In", "In", "In", "P", "P", "P", "Ga", "Ir", "Ga", "Ga", "Ga", "Ir", "Ir", "Ir", "Ir", "Ir", "Ga", "Ga", "Ga", "Ga", "Ir", "Ir", "Ir", "Ir", "Ga", "Ga", "Ga", "Ga", "Ir", "Ir", "Ir", "Ir", "Ga", "Ga", "Ga", "Ga", "Ir", "Ir", "Ir", "Ir", "Ga", "Ga", "Ga", "Ga"], "cartesian_positions_angstrom": [[-1.668, 4.003, -15.688], [-3.674, 2.025, -15.629], [-6.878, 5.097, -15.529], [-4.834, 7.043, -15.505], [0.98, 3.456, -15.8], [-1.099, 1.373, -15.704], [-4.301, 4.506, -15.617], [-2.289, 6.693, -15.549], [-0.423, 5.013, -13.719], [-0.235, 2.59, -13.65], [1.991, 4.432, -13.63], [-2.984, 5.147, -13.516], [-8.071, 4.052, -13.423], [-5.467, 3.771, -13.411], [-4.367, 2.247, -11.892], [-4.026, 6.473, -11.877], [0.04, 1.496, -11.687], [-2.178, 2.113, -10.456], [-6.165, 6.24, -10.393], [-2.1, 6.321, -10.206], [2.043, 4.184, -8.924], [-2.089, 4.142, -8.873], [-6.217, 4.241, -8.776], [-4.14, 4.167, -7.33], [4.138, 4.203, -7.419], [0.002, 4.141, -7.4], [-4.168, 6.289, -5.914], [-0.007, 2.081, -5.9], [-4.171, 2.054, -5.905], [-2.087, 2.087, -4.428], [-2.087, 6.262, -4.428], [-6.262, 6.262, -4.428], [-2.087, 4.174, -2.952], [-6.262, 4.174, -2.952], [2.087, 4.174, -2.952], [4.174, 4.174, -1.476], [0.0, 4.174, -1.476], [-4.174, 4.174, -1.476], [0.0, 2.087, 0.0], [-4.174, 2.087, 0.0], [-4.174, 6.262, 0.0], [-2.087, 6.262, 1.476], [2.087, 2.087, 1.476], [-2.087, 2.087, 1.476], [-6.262, 4.174, 2.952], [2.087, 4.174, 2.952], [-2.087, 4.174, 2.952], [0.0, 4.174, 4.428], [-4.174, 4.174, 4.428], [0.0, 0.0, 4.428], [-4.171, 2.095, 5.9], [-4.143, 6.258, 5.905], [-0.029, 2.081, 5.913], [2.093, 2.056, 7.33], [-2.119, 2.125, 7.418], [-2.057, 6.261, 7.4], [2.015, 4.133, 8.776], [-6.236, 4.178, 8.872], [-2.105, 4.22, 8.924], [4.108, 4.19, 10.207], [0.012, 4.08, 10.391], [-4.212, 4.267, 10.456], [-3.592, 2.05, 11.68], [-0.217, 1.943, 11.875], [-4.338, 6.453, 11.889], [2.482, 3.376, 13.407], [-1.974, 1.804, 13.42], [-7.244, 5.072, 13.511], [-2.362, 4.266, 13.624], [-0.512, 6.484, 13.647], [-2.934, 6.685, 13.72], [3.73, 4.375, 15.54], [1.743, 2.21, 15.615], [-3.472, 3.182, 15.703], [-1.38, 5.276, 15.796], [-0.793, 2.745, 15.501], [1.152, 4.785, 15.521], [-4.125, 5.756, 15.625], [-6.098, 3.757, 15.684], [-3.012, 6.88, 17.812], [-1.89, 1.636, 17.788], [-5.046, 4.752, 17.814], [0.18, 3.736, 17.779], [-2.44, 4.241, 17.832], [2.786, 3.235, 17.725], [-0.341, 6.339, 17.839], [0.685, 1.124, 17.712], [3.824, 4.256, 19.892], [-3.48, 3.203, 19.934], [1.743, 2.154, 19.859], [-1.388, 5.285, 19.972], [-4.002, 5.807, 19.941], [1.229, 4.777, 19.892], [-6.097, 3.712, 19.931], [-0.862, 2.686, 19.887], [-1.938, 1.694, 22.012], [-5.045, 4.746, 22.034], [0.197, 3.721, 22.014], [-2.965, 6.849, 22.046], [2.776, 3.189, 21.986], [-0.354, 6.344, 22.113], [0.709, 1.124, 21.998], [-2.465, 4.245, 22.103]]}, "structure_relaxed_in_r2scan": {"lattice_angstrom": [[4.174, 4.174, 0.0], [-8.349, 4.174, 0.0], [2.882, 0.759, 39.773]], "species": ["Ga", "Ga", "Ga", "Ga", "Ir", "Ir", "Ir", "Ir", "Ir", "Ga", "Ga", "Ga", "Ir", "Ga", "P", "P", "P", "In", "In", "In", "P", "P", "P", "In", "In", "In", "P", "P", "P", "In", "In", "In", "P", "P", "P", "In", "In", "In", "P", "P", "P", "In", "In", "In", "P", "P", "P", "In", "In", "In", "P", "P", "P", "In", "In", "In", "P", "P", "P", "In", "In", "In", "P", "P", "P", "Ga", "Ir", "Ga", "Ga", "Ga", "Ir", "Ir", "Ir", "Ir", "Ir", "Ga", "Ga", "Ga", "Ga", "Ir", "Ir", "Ir", "Ir", "Ga", "Ga", "Ga", "Ga", "Ir", "Ir", "Ir", "Ir", "Ga", "Ga", "Ga", "Ga", "Ir", "Ir", "Ir", "Ir", "Ga", "Ga", "Ga", "Ga"], "cartesian_positions_angstrom": [[-1.669, 3.984, -15.64], [-3.679, 2.014, -15.623], [-6.86, 5.086, -15.526], [-4.836, 7.047, -15.497], [0.998, 3.441, -15.782], [-1.104, 1.41, -15.692], [-4.298, 4.497, -15.663], [-2.28, 6.649, -15.568], [-0.4, 5.025, -13.694], [-0.176, 2.586, -13.658], [2.001, 4.454, -13.636], [-3.007, 5.168, -13.541], [-8.06, 4.061, -13.444], [-5.454, 3.772, -13.438], [-4.354, 2.281, -11.873], [-4.053, 6.46, -11.896], [0.017, 1.52, -11.679], [-2.197, 2.11, -10.421], [-6.169, 6.234, -10.384], [-2.12, 6.316, -10.222], [2.046, 4.178, -8.921], [-2.084, 4.154, -8.874], [-6.22, 4.229, -8.79], [-4.139, 4.167, -7.336], [4.145, 4.202, -7.416], [0.002, 4.147, -7.393], [-4.169, 6.287, -5.913], [-0.008, 2.083, -5.9], [-4.171, 2.061, -5.902], [-2.087, 2.087, -4.428], [-2.087, 6.262, -4.428], [-6.262, 6.262, -4.428], [-2.087, 4.174, -2.952], [-6.262, 4.174, -2.952], [2.087, 4.174, -2.952], [4.174, 4.174, -1.476], [0.0, 4.174, -1.476], [-4.174, 4.174, -1.476], [0.0, 2.087, 0.0], [-4.174, 2.087, 0.0], [-4.174, 6.262, 0.0], [-2.087, 6.262, 1.476], [2.087, 2.087, 1.476], [-2.087, 2.087, 1.476], [-6.262, 4.174, 2.952], [2.087, 4.174, 2.952], [-2.087, 4.174, 2.952], [0.0, 4.174, 4.428], [-4.174, 4.174, 4.428], [0.0, 0.0, 4.428], [-4.17, 2.095, 5.902], [-4.149, 6.259, 5.905], [-0.023, 2.081, 5.916], [2.096, 2.05, 7.342], [-2.113, 2.116, 7.42], [-2.06, 6.26, 7.396], [2.033, 4.13, 8.797], [-6.237, 4.169, 8.885], [-2.087, 4.216, 8.923], [4.121, 4.198, 10.23], [0.028, 4.077, 10.395], [-4.186, 4.275, 10.431], [-3.604, 2.06, 11.698], [-0.198, 1.957, 11.904], [-4.361, 6.433, 11.89], [2.474, 3.349, 13.446], [-1.962, 1.788, 13.454], [-7.261, 5.089, 13.56], [-2.362, 4.252, 13.648], [-0.508, 6.444, 13.669], [-2.951, 6.652, 13.718], [3.78, 4.339, 15.586], [1.753, 2.192, 15.683], [-3.488, 3.183, 15.706], [-1.351, 5.256, 15.801], [-0.79, 2.732, 15.523], [1.175, 4.763, 15.539], [-4.11, 5.75, 15.643], [-6.072, 3.736, 15.663], [-3.02, 6.894, 17.786], [-1.899, 1.64, 17.79], [-5.061, 4.758, 17.811], [0.178, 3.73, 17.81], [-2.448, 4.242, 17.802], [2.777, 3.245, 17.754], [-0.335, 6.337, 17.817], [0.669, 1.132, 17.744], [3.806, 4.272, 19.915], [-3.494, 3.222, 19.891], [1.732, 2.164, 19.87], [-1.408, 5.305, 19.908], [-4.019, 5.824, 19.908], [1.217, 4.794, 19.889], [-6.111, 3.728, 19.908], [-0.884, 2.697, 19.894], [-1.953, 1.7, 22.018], [-5.043, 4.75, 22.006], [0.204, 3.723, 21.981], [-2.954, 6.842, 21.994], [2.784, 3.186, 21.974], [-0.362, 6.348, 22.047], [0.713, 1.128, 21.991], [-2.47, 4.247, 22.041]]}}], "notes_on_the_results": {"notes": ["in cells 1, 2 and 3 the two interfaces together are rich in the semiconductor's anions, as the search could choose among a face's endings and add atoms; a real contact with fewer to draw on could have another barrier", "at electron barriers under 0.09 eV the Fermi level is inside r²SCAN's own conduction band, whose electrons may hold the barrier up", "the search could add or remove atoms at the chemical potentials given, as if from a reservoir, and the interface energy includes what that gained; had the two crystals been their only source, with pure elements left over, the same cells would give 1.14 J/m², or less if those elements reacted in turn"]}, "run_times": ["structure search with the learned potential PET-MAD, 4 runs (103 to 178 atoms): 552 to 891 s each on 16 vCPUs (AMD EPYC, Intel Xeon).", "r²SCAN relaxation in our DFT code, 3 runs (103 to 178 atoms): 65 to 638 s each on 16 vCPUs (AMD EPYC, Intel Xeon).", "r²SCAN single point in our DFT code (178 atoms): 579 s on 60 vCPUs (AMD EPYC).", "r²SCAN single point in our DFT code, 2 runs (103 to 141 atoms): 205 to 543 s each on 16 vCPUs (Intel Xeon)."]}